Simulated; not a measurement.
{"formula": "Au2AlSn", "space_group": "R-3m", "property": "relaxed structure and formation energy", "method": {"name": "r²SCAN", "program": "dft", "known_error": "On alloys and other crystals with few anions or none in our tests, it missed measured formation enthalpies by 0.05 eV per atom and volumes by 1.5% on average. Its competing phases and elements may have used any of our builds. Put on one zero, their energies agreed within 0.13 meV per atom in nine of ten, but about one magnetic run in fifty ended in another state."}, "notes": ["A learned potential took the relaxation's first steps, and DFT finished it. No distortion of lower symmetry was looked for, except any that an order of spins or orbitals brings, so the crystal may be unstable against one.", "The values with spin–orbit coupling rest on a further run, with no atom moved. All the others leave it out.", "The hull is built from a list of measured and predicted phases of these elements, in the same method. Most of those were relaxed by a learned potential and then loosely by DFT, which in a few left the potential's cell as it was.", "In our tests the cohesive energies of 22 transition metals missed by 0.4 eV per atom on average, and a compound carries its elements' errors in proportion.", "The states at the Fermi level are averaged over about 0.1 eV.", "The formation energy is relative to fcc Au, fcc Al and grey Sn.", "Our list of phases has no other structure of this formula, so none was compared.", "r²SCAN puts grey tin, the reference for Sn, about 0.1 eV per atom too far below white tin, the metal (against the real difference in Mehl et al., arXiv:2010.07168). So a metal's formation energy can be about 0.1 eV too high for each Sn atom, as our fit to measured intermetallics also finds, with a wide scatter. That changes its energy above the hull only where elemental Sn is a competing phase."], "structure": {"cell": {"a": 3.334, "c": 24.423}, "sites": [["Au", "6c", 0, 0, 0.2601], ["Al", "3a", 0, 0, 0], ["Sn", "3b", 0, 0, 0.5]], "relaxed_in": "r²SCAN", "before_relaxation": {"source": "a calculated one from the Alexandria database", "space_group": "R-3m", "cell": {"a": 3.377, "c": 24.535}, "sites": [["Au", "6c", 0, 0, 0.2601], ["Al", "3a", 0, 0, 0], ["Sn", "3b", 0, 0, 0.5]]}}, "values": {"formation_energy_eV_per_atom": -0.164, "energy_above_hull_meV_per_atom": 106, "cohesive_energy_eV_per_atom": 3.59, "band_gap_eV": 0.0, "states_at_fermi_level_per_eV_per_atom": 0.32, "unenhanced_sommerfeld_coefficient_mJ_per_K2_per_mol_of_atoms": 0.77, "density_g_per_cm3": 11.44, "volume_Å3_per_atom": 19.59, "magnetic_order": "none", "formation_energy_with_spin_orbit_eV_per_atom": -0.164, "band_gap_with_spin_orbit_eV": 0.0, "states_at_fermi_level_with_spin_orbit_per_eV_per_atom": 0.33, "dimensions_of_bonding": 3, "is_polar": false, "nearest_neighbours_Å": {"Au–Al": 2.63, "Au–Sn": 2.99}, "neighbours": {"Au": "3 Al at 2.63 Å, 3 Sn at 2.99 Å and 6 Au at 3.33 Å [distorted cuboctahedron]", "Al": "6 Au at 2.63 Å [octahedron, angles 79 to 101°]", "Sn": "6 Au at 2.99 Å and 6 Sn at 3.33 Å [cuboctahedron]"}, "shortest_distances_of_other_pairs_Å": {"Al–Al": 3.33}, "lowest_mixture_of_other_formulas": [{"formula": "AuSn", "space_group": "P6_3/mmc", "share_of_atoms": 0.5, "formation_energy_eV_per_atom": -0.13, "structure_is_from": "the Materials Project"}, {"formula": "Au7Al4", "space_group": "P2_1/m", "share_of_atoms": 0.275, "formation_energy_eV_per_atom": -0.349, "structure_is_from": "our own calculations"}, {"formula": "AuAl2", "space_group": "Fm-3m", "share_of_atoms": 0.225, "formation_energy_eV_per_atom": -0.483, "structure_is_from": "the Materials Project"}], "energy_above_that_mixture_meV_per_atom": 106}, "notes_on_the_results": {"notes": ["No lower state came from starting with parallel or opposed spins."]}, "run_times": {"relaxation_and_ground_state": ["The learned potential PET-MAD, first guess at the structure, which DFT may not use (4 atoms): 10 s on 4 vCPUs (Intel Xeon).", "r²SCAN single point, 8 runs: from 6 s (4 atoms, 400 k-points, light settings) to 29 s (8 atoms, 200 k-points, spin-polarised, light settings) on 4 vCPUs (Intel Xeon), summing to 2.1 min.", "r²SCAN relaxation (4 atoms, 578 k-points, 8 steps): 18 s on 4 vCPUs (Intel Xeon).", "r²SCAN relaxation (4 atoms, 3,200 k-points, 9 steps): 17 s on 16 vCPUs (Intel Xeon).", "r²SCAN single point with band energies (4 atoms, 722 k-points, bands at 319 k-points): 21 s on 4 vCPUs (Intel Xeon).", "r²SCAN single point with density of states (4 atoms, 2,000 k-points): 22 s on 4 vCPUs (Intel Xeon).", "r²SCAN+SOC single point with density of states (4 atoms, 2,000 k-points): 19 s on 16 vCPUs (Intel Xeon).", "Together these used 23 vCPU-minutes."]}}